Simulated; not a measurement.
{"material": "amorphous SiO₂/largely crystalline HfO₂ with an oxide layer of 75% Sc and 25% Gd", "family": "dipole layers between amorphous silica and largely crystalline hafnia", "design": {"dopant": "Sc", "codopant": "Gd", "share": 25}, "added_cations_1e14_per_cm2": {"Gd": 1.81, "Sc": 5.44}, "method": "Learned potentials made this structure. NEP89 quenched the two films, and PET-MAD relaxed them, and then, with every mass set to 25 u, melted the middle of the stack at 5000 K, held it at 3200 K for 4.5 ps, cooled it to 1400 K in 9 ps and then to 100 K, and relaxed it. r²SCAN in VASP at 420 eV (PAW, Γ point, dipole correction) then relaxed it for up to 12 steps, towards 0.12 eV/Å. Atoms tagged 0 stayed where the potentials put them, and those tagged 2 moved as one body. A threshold shift is the vacuum step of a blank, which is the same stack with a layer of HfO₂, less this stack's. The learned potential is poor for open 4f shells, so it melted Y in place of Gd, and only the DFT relaxation tells the two apart. There Gd is trivalent, with its 4f electrons held in the core, so their levels are left out of the gap. Our DFT code has no PAW file of Eu, Gd or Yb with 4f in the core, so VASP calculated these cells. The undoped ones are our DFT code's.", "check_against_measurements": "This method missed its check: for six elements, differences between mean shifts were 0.32 V off, where 0.25 was allowed and predicting no change gives 0.44. That supports a large change's direction, and not its size. The other quantities are unchecked. Measured with Gd alone, in other stacks: about −0.35 V from a cap of unknown dose, though +0.11 V without the gate's silicon overlayer (Caraveo-Frescas et al., Applied Physics Letters, 2012). Measured with Sc alone, in other stacks: −0.05 V for a whole film of its oxide, with fixed charge taken out (Adachi et al., ECS Transactions 11(4), 157, 2007).", "limits": "There is no silicon channel, gate metal or fixed charge, and the layer was put at the interface by hand. The potentials have no explicit long-range electrostatics. PET-MAD's energies favour large dipoles more than r²SCAN's do, so it probably exaggerates differences between layers. The slab's free faces can set its gap. The melt's height is fixed by an assumed volume for each oxide, which the added thickness mostly repeats.", "note": "This is one small glass. Its step scatters from glass to glass by 0.6 to 1.2 V, depending on the layer, so only the mean of many is a prediction. A state's shares are of its weight inside VASP's PAW spheres, and another division would give other shares.", "zero_of_the_shifts": "The blank only adds HfO₂ to HfO₂, which should shift nothing, yet its vacuum step lies 0.26 ± 0.05 V from that of the stack with no layer, for an unknown cause. So the zero of these shifts is unsure by about that much, and those from the blank were mostly more negative than the measured ones.", "threshold_shift_of_all_cells_V": {"mean": -0.302, "standard_error": 0.073, "cells": 128, "mean_from_the_stack_with_no_layer": -0.037}, "r2SCAN": {"vacuum_step_hafnia_less_silica_eV": -1.975, "slab_gap_eV": 4.152, "highest_filled_state_shares": {"Si": 0.0, "O": 0.95, "Hf": 0.05, "Sc": 0.0, "Gd": 0.0}, "lowest_empty_state_shares": {"Si": 0.01, "O": 0.07, "Hf": 0.14, "Sc": 0.78, "Gd": 0.0}, "threshold_shift_V": -0.427, "largest_force_left_eV_per_angstrom": 0.1, "dopants": {"Gd": {"effective_coordination_number": 6.1, "oxygen_bond_angstrom": 2.338, "share_of_its_oxygens_on_Si": 0.77, "share_of_its_oxygens_on_Hf": 0.46}, "Sc": {"effective_coordination_number": 5.2, "oxygen_bond_angstrom": 2.107, "share_of_its_oxygens_on_Si": 0.55, "share_of_its_oxygens_on_Hf": 0.52}}, "Si_O_Si_bridges": 36, "oxygens_on_one_Si": 24, "O_O_bonds": 0}, "structure_from_the_learned_potentials": {"cell_angstrom": [10.5, 10.5, 28.0], "elements": "Si O O O O O Si Si Si O O Si O O O O Si O Si O O Si Si O O O Si O O Si O O Si Si O Si O Si O O Si Si Si O O O O O Si O O O O O O O O O Si O O O Si O Si O Si O O O Si O Hf Hf Hf O O O O O O O O O O O O Hf Hf Hf O O Hf Hf Hf O Hf Hf O Hf Hf O O O O O Hf O O O Hf Hf O Hf O O O Hf O Hf O O O O O O O O Hf O O O O O O Hf Hf Hf O Hf O O O O O O O Sc Sc Gd O O Sc Sc O O O Sc Sc Gd O O O O", "tags": "11100010111010010101100000010100011110001100100101010010101101101001010122221122211221111112112221212121112211112111221221111222221221212221112211111111111111111111", "positions_angstrom": [[9.614, 6.167, 11.039], [8.94, 5.422, 9.733], [3.736, 1.757, 10.612], [1.648, 9.165, 5.434], [3.771, 7.743, 5.056], [7.476, 1.032, 5.697], [5.908, 7.171, 12.833], [8.667, 5.42, 8.11], [0.291, 6.87, 15.589], [10.388, 0.349, 9.973], [5.624, 3.347, 11.27], [5.131, 8.196, 5.843], [4.939, 0.752, 12.796], [7.151, 5.95, 7.99], [3.136, 3.356, 6.999], [9.424, 4.3, 18.185], [9.757, 3.975, 6.088], [6.32, 1.222, 15.745], [4.71, 3.02, 6.971], [2.828, 4.828, 11.712], [1.944, 4.303, 9.195], [0.182, 9.459, 6.05], [2.316, 7.725, 5.752], [6.136, 0.165, 7.719], [9.752, 8.157, 5.713], [8.655, 4.036, 7.276], [6.038, 0.501, 6.159], [7.7, 9.547, 9.564], [9.465, 2.635, 5.282], [1.571, 4.667, 10.737], [4.958, 1.707, 6.033], [1.26, 6.576, 5.333], [10.224, 6.617, 5.898], [3.495, 1.251, 12.145], [2.283, 0.218, 12.186], [5.155, 2.376, 10.066], [9.372, 5.187, 12.421], [5.891, 5.716, 7.001], [1.317, 1.88, 8.301], [0.708, 3.971, 6.805], [6.357, 10.302, 9.285], [7.408, 0.061, 16.201], [0.189, 0.71, 8.46], [9.818, 6.382, 7.469], [1.442, 3.932, 16.636], [0.458, 9.828, 7.626], [9.933, 0.17, 5.334], [6.379, 1.252, 10.177], [9.016, 1.282, 6.05], [3.47, 8.306, 11.974], [6.062, 6.858, 5.827], [2.478, 9.121, 14.244], [9.345, 1.273, 7.671], [4.539, 5.926, 7.893], [3.645, 7.45, 9.727], [2.402, 7.455, 7.362], [0.095, 9.414, 12.768], [9.585, 5.311, 5.16], [1.397, 10.094, 13.401], [0.726, 6.067, 10.804], [4.741, 8.423, 7.414], [8.596, 2.897, 12.702], [10.059, 3.624, 12.551], [5.104, 2.772, 8.516], [4.502, 8.33, 10.757], [5.697, 9.625, 5.337], [1.774, 3.389, 7.87], [9.115, 7.636, 11.408], [5.662, 4.224, 6.402], [5.921, 7.673, 11.314], [3.788, 7.325, 8.169], [5.0, 9.644, 9.959], [4.436, 4.662, 22.504], [7.936, 9.914, 22.522], [6.186, 1.998, 21.407], [7.936, 0.882, 21.13], [2.736, 7.556, 19.279], [7.593, 7.231, 17.133], [6.188, 8.62, 22.892], [4.437, 3.409, 20.919], [7.94, 8.664, 20.937], [9.631, 7.293, 19.312], [7.976, 3.609, 15.674], [6.184, 5.809, 22.937], [6.183, 0.563, 22.944], [2.63, 2.468, 19.123], [9.845, 9.41, 18.025], [5.956, 7.411, 15.745], [4.416, 8.576, 18.773], [8.189, 5.246, 16.906], [6.91, 9.277, 15.254], [4.436, 0.882, 21.122], [0.652, 3.111, 18.465], [2.801, 5.422, 16.422], [4.436, 9.916, 22.519], [0.936, 0.883, 21.123], [0.936, 4.663, 22.51], [3.112, 7.292, 13.654], [4.438, 8.661, 20.936], [1.877, 2.571, 14.988], [7.934, 4.662, 22.508], [0.425, 3.441, 13.898], [2.686, 0.566, 22.94], [5.155, 8.231, 13.875], [3.952, 6.749, 15.448], [6.129, 3.355, 13.804], [2.688, 7.252, 21.417], [9.682, 3.37, 22.883], [4.485, 2.523, 17.249], [6.575, 4.141, 17.851], [4.711, 3.59, 18.849], [0.882, 8.2, 18.663], [9.689, 8.622, 22.893], [8.054, 8.524, 18.709], [6.164, 2.198, 19.39], [1.899, 9.661, 17.612], [7.937, 6.137, 21.124], [9.685, 2.0, 21.412], [3.248, 1.066, 15.671], [9.688, 7.253, 21.418], [2.688, 5.81, 22.937], [6.383, 5.414, 15.596], [0.956, 0.718, 14.514], [9.708, 1.987, 19.268], [1.504, 6.361, 14.601], [2.687, 3.37, 22.875], [0.931, 3.41, 20.926], [9.687, 0.565, 22.944], [2.686, 1.999, 21.406], [7.936, 3.41, 20.922], [7.305, 6.907, 13.604], [9.686, 5.81, 22.938], [0.938, 6.135, 21.123], [0.97, 1.607, 17.121], [0.936, 8.66, 20.936], [5.824, 3.313, 15.841], [0.936, 9.917, 22.518], [6.187, 7.252, 21.416], [6.185, 3.368, 22.877], [2.989, 0.965, 17.667], [6.181, 7.738, 19.3], [4.83, 5.975, 13.006], [4.437, 6.135, 21.119], [2.686, 8.622, 22.89], [0.508, 3.489, 11.25], [3.67, 3.999, 15.136], [3.856, 5.212, 18.04], [6.943, 1.681, 12.33], [7.789, 4.614, 13.93], [4.701, 10.252, 14.792], [10.32, 8.397, 15.359], [4.863, 8.67, 16.802], [4.322, 4.044, 12.787], [7.945, 2.914, 18.955], [7.324, 10.175, 17.762], [3.03, 2.452, 13.163], [7.954, 10.457, 12.405], [0.184, 10.303, 16.396], [9.163, 9.642, 10.874], [8.73, 8.912, 13.821], [8.885, 0.272, 15.604], [4.254, 10.482, 18.747], [1.069, 6.779, 17.071], [9.486, 5.897, 15.47]]}, "structure_after_r2SCAN": {"cell_angstrom": [10.5, 10.5, 28.0], "elements": "Si O O O O O Si Si Si O O Si O O O O Si O Si O O Si Si O O O Si O O Si O O Si Si O Si O Si O O Si Si Si O O O O O Si O O O O O O O O O Si O O O Si O Si O Si O O O Si O Hf Hf Hf O O O O O O O O O O O O Hf Hf Hf O O Hf Hf Hf O Hf Hf O Hf Hf O O O O O Hf O O O Hf Hf O Hf O O O Hf O Hf O O O O O O O O Hf O O O O O O Hf Hf Hf O Hf O O O O O O O Sc Sc Gd O O Sc Sc O O O Sc Sc Gd O O O O", "tags": "11100010111010010101100000010100011110001100100101010010101101101001010122221122211221111112112221212121112211112111221221111222221221212221112211111111111111111111", "positions_angstrom": [[9.616, 6.111, 11.03], [8.937, 5.381, 9.728], [3.764, 1.694, 10.556], [1.648, 9.165, 5.434], [3.771, 7.743, 5.056], [7.476, 1.032, 5.697], [5.978, 7.058, 12.734], [8.667, 5.42, 8.11], [0.362, 6.768, 15.5], [10.414, 0.362, 9.981], [5.618, 3.318, 11.241], [5.131, 8.196, 5.843], [4.96, 0.671, 12.726], [7.151, 5.95, 7.99], [3.136, 3.356, 6.999], [9.49, 4.161, 18.052], [9.757, 3.975, 6.088], [6.367, 1.107, 15.66], [4.71, 3.02, 6.971], [2.798, 4.893, 11.79], [1.993, 4.295, 9.204], [0.182, 9.459, 6.05], [2.316, 7.725, 5.752], [6.136, 0.165, 7.719], [9.752, 8.157, 5.713], [8.655, 4.036, 7.276], [6.038, 0.501, 6.159], [7.768, 9.536, 9.511], [9.465, 2.635, 5.282], [1.596, 4.667, 10.738], [4.958, 1.707, 6.033], [1.26, 6.576, 5.333], [10.224, 6.617, 5.898], [3.516, 1.156, 12.071], [2.335, 0.092, 12.1], [5.179, 2.341, 10.04], [9.409, 5.105, 12.388], [5.891, 5.716, 7.001], [1.317, 1.88, 8.301], [0.708, 3.971, 6.805], [6.405, 10.278, 9.26], [7.452, -0.059, 16.11], [0.189, 0.71, 8.46], [9.818, 6.382, 7.469], [1.525, 3.836, 16.56], [0.458, 9.828, 7.626], [9.933, 0.17, 5.334], [6.414, 1.224, 10.154], [9.016, 1.282, 6.05], [3.559, 8.258, 11.95], [6.062, 6.858, 5.827], [2.504, 8.964, 14.152], [9.345, 1.273, 7.671], [4.539, 5.926, 7.893], [3.652, 7.438, 9.721], [2.402, 7.455, 7.362], [0.146, 9.307, 12.662], [9.585, 5.311, 5.16], [1.452, 9.963, 13.312], [0.723, 6.053, 10.777], [4.741, 8.423, 7.414], [8.634, 2.809, 12.618], [10.096, 3.537, 12.505], [5.104, 2.772, 8.516], [4.571, 8.291, 10.721], [5.697, 9.625, 5.337], [1.774, 3.389, 7.87], [9.088, 7.566, 11.428], [5.662, 4.224, 6.402], [5.988, 7.595, 11.229], [3.788, 7.325, 8.169], [5.069, 9.609, 9.946], [4.499, 4.562, 22.368], [7.999, 9.814, 22.386], [6.248, 1.897, 21.272], [7.999, 0.782, 20.994], [2.794, 7.462, 19.167], [7.636, 7.094, 17.041], [6.25, 8.52, 22.756], [4.5, 3.309, 20.784], [8.002, 8.563, 20.801], [9.697, 7.183, 19.191], [8.016, 3.492, 15.596], [6.246, 5.709, 22.801], [6.245, 0.463, 22.808], [2.688, 2.354, 19.021], [9.891, 9.284, 17.922], [6.007, 7.27, 15.65], [4.481, 8.477, 18.671], [8.242, 5.121, 16.817], [6.944, 9.147, 15.19], [4.499, 0.781, 20.986], [0.72, 3.01, 18.348], [2.868, 5.32, 16.306], [4.498, 9.816, 22.383], [0.998, 0.783, 20.987], [0.998, 4.563, 22.374], [3.17, 7.132, 13.528], [4.501, 8.561, 20.8], [1.904, 2.456, 14.909], [7.997, 4.561, 22.372], [0.444, 3.331, 13.859], [2.748, 0.466, 22.804], [5.228, 8.09, 13.794], [4.01, 6.609, 15.308], [6.161, 3.215, 13.733], [2.75, 7.152, 21.281], [9.745, 3.27, 22.747], [4.538, 2.436, 17.148], [6.636, 4.053, 17.772], [4.795, 3.501, 18.731], [0.945, 8.108, 18.556], [9.752, 8.522, 22.757], [8.113, 8.395, 18.589], [6.216, 2.087, 19.263], [1.933, 9.586, 17.536], [7.999, 6.037, 20.988], [9.748, 1.9, 21.276], [3.278, 0.975, 15.587], [9.75, 7.153, 21.282], [2.75, 5.71, 22.801], [6.433, 5.281, 15.495], [1.018, 0.604, 14.412], [9.794, 1.877, 19.158], [1.553, 6.252, 14.492], [2.75, 3.27, 22.739], [0.994, 3.31, 20.79], [9.75, 0.465, 22.808], [2.749, 1.899, 21.27], [7.998, 3.31, 20.786], [7.361, 6.765, 13.527], [9.748, 5.71, 22.802], [1.0, 6.034, 20.988], [1.024, 1.521, 17.003], [0.999, 8.56, 20.8], [5.878, 3.186, 15.747], [0.999, 9.816, 22.382], [6.249, 7.152, 21.28], [6.247, 3.268, 22.741], [3.043, 0.874, 17.572], [6.238, 7.627, 19.19], [4.922, 5.855, 12.894], [4.5, 6.035, 20.983], [2.749, 8.522, 22.754], [0.563, 3.455, 11.215], [3.714, 3.891, 15.023], [3.948, 5.11, 17.894], [6.974, 1.592, 12.288], [7.806, 4.517, 13.848], [4.713, 10.108, 14.709], [10.394, 8.297, 15.268], [4.897, 8.478, 16.715], [4.325, 3.949, 12.77], [8.011, 2.758, 18.812], [7.373, 10.049, 17.674], [3.015, 2.349, 13.079], [7.986, 10.375, 12.354], [0.228, 10.207, 16.298], [9.228, 9.589, 10.836], [8.772, 8.747, 13.72], [8.924, 0.17, 15.514], [4.327, 10.378, 18.591], [1.159, 6.687, 16.971], [9.547, 5.802, 15.417]]}, "run_times": ["melt and quench of 2 cells with the learned potential PET-MAD, 64 runs (164 atoms): 2,049 to 6,253 s each on 4 vCPUs (AMD EPYC, Intel Xeon).", "r²SCAN relaxation in VASP, 128 runs (164 atoms): 1,185 to 4,456 s each on 16 vCPUs (AMD EPYC, Intel Xeon).", "HSE06 single point in VASP, 4 runs (164 atoms): 1,251 to 1,996 s each on 16 vCPUs (AMD EPYC, Intel Xeon)."]}